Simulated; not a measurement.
{"formula": "Mn2Fe", "space_group": "I4/mmm", "property": "orbital make-up of the electronic states", "method": {"name": "r²SCAN, with Löwdin's projections of the states", "program": "our DFT code", "known_error": "In our tests on 61 crystals, our DFT code and VASP agreed within 0.05 eV on a centre and 1 point on a share nine times in ten, but another choice of orbitals often changes a share by 10 to 60% of itself, and typically moves a centre by 0.1 eV, or by 0.3 for an early metal's d and 0.7 for a metal's p."}, "notes": ["Our DFT code projects the states on free atoms' orbitals, made orthogonal by Löwdin's method, and our own script averages over energy, so counts and shares are approximate.", "A shell's centre is the mean energy of the middle 80% of its filled states, over all its element's atoms, and its marks are the means around their 10% and 90% points. Its count includes its share of the bonds, so a formally empty shell has one too.", "Energies are from the Fermi level, and states are counted down to −12 eV. A shell may have gaps between its marks, so its centre is a mean and needn't be a level. Weight in a distant band can pull a mark far out, and the centre too.", "Densities of states are of both spins, and are converged to about 5%, except beside narrow peaks and in dips. Those at the Fermi level are averaged over about 0.1 eV, so beside a steep edge they take in its tail.", "The rest of the states lies in shells that aren't named, such as most elements' outer s, or in no orbital, as between the atoms. Most metals' empty p shells aren't projected on, so their neighbours' counts and shares take in part of that weight.", "The remaining notes are on the crystal's structure and ground state.", "r²SCAN puts the magnetic metals Cr, Fe and Co too low in energy beside many of their compounds, so one that has been made can seem unstable, most of all where that element is among its competing phases.", "r²SCAN can give a metal moments that are too large, or that the real one lacks, and can choose the wrong order.", "r²SCAN's large moments on Mn made several metals' volumes over 5% too large in our tests."], "caution": "The crystal's structure or ground state is in some doubt; see the notes after the results.", "structure": {"cell": {"a": 2.974, "c": 8.809}, "sites": [["Mn", "4e", 0, 0, 0.3323], ["Fe", "2a", 0, 0, 0]], "relaxed_in": "r²SCAN", "starting_structure": "a calculated one from the Alexandria database"}, "values": {"filled_shells": {"Mn 3d": {"electrons_per_atom": 5.7, "centre_eV": -2.54, "lower_mark_eV": -4.2, "upper_mark_eV": -0.8}, "Fe 3d": {"electrons_per_atom": 6.8, "centre_eV": -2.39, "lower_mark_eV": -4.3, "upper_mark_eV": -0.6}}, "states_at_the_fermi_level_per_eV_per_atom": 0.72, "mean_states_per_eV_per_atom_in_ranges_from_the_fermi_level": {"−1.5 to 0 eV": 1.25, "−0.3 to 0 eV": 0.88, "0 to 0.3 eV": 0.74, "0 to 1.5 eV": 0.69}, "shares_at_the_fermi_level_percent": {"Fe 3d": 53, "Mn 3d": 35, "the rest": 13}, "states_at_the_fermi_level_per_eV_per_atom_of_its_element": {"Mn 3d": 0.37, "Fe 3d": 1.13}}, "ground_state": {"method": "r²SCAN", "program": "our DFT code", "energy_above_hull_meV_per_atom": 50, "magnetic_order": "antiferromagnetic"}, "notes_on_the_results": {"notes": ["Within 1.5 eV of the Fermi level the density of states, per eV and atom and averaged over about 0.1 eV, is highest (2.24) at −1.30 eV. Within 1.5 eV of the Fermi level it is lowest (0.46) at +0.65 eV.", "The remaining notes are on the crystal's structure and ground state.", "The crystal's relaxation moved far from the starting structure.", "The crystal's relaxation began in space group C2/m with 6 atoms in the primitive cell, and ended within 0.03 Å of the higher symmetry of space group I4/mmm."]}, "run_times": {"this_property": ["Our DFT code, r²SCAN single point with density of states (12 atoms, 588 k-points, 3,168-point k-mesh for the density of states, spin-polarised): 58 s on 16 vCPUs (AMD EPYC)."]}}